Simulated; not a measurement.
{"series": "2 H at the O vacancy of orthorhombic Hf₀.₅Zr₀.₅O₂ in a stack of orthorhombic Hf₀.₅Zr₀.₅O₂(100) on amorphous SiO₂, by its depth at interface 1, orthorhombic Hf₀.₅Zr₀.₅O₂(100) under amorphous SiO₂", "what_changes": "its depth, and with it the local bonds and strain, which differ from site to site", "about": "These values are gathered from the members' own records, and the series may have further members that aren't given here. A pair of members is compared in the methods that have both. The methods disagree on it if two put it in opposite orders, each by more than any stated margin, and it's otherwise too close to tell if one is within that margin. Signs are counted likewise. A percentage is null where the mean size is within the margin. Agreement between methods doesn't show that they're right.", "quantities": [{"quantity": "the binding energy against the free atoms or radicals, in eV, with the Fermi level at mid-gap in orthorhombic Hf₀.₅Zr₀.₅O₂", "methods_and_checks": ["Plane-wave PAW DFT, with waves that fade out about a cutoff of 510 eV and end at 561, the one k-point (¼, ¼, ¼) and 0.01 eV of Gaussian smearing. The meta-GGA r²SCAN and the screened hybrid HSE06 each relaxed all the atoms, at a fixed lattice. The learned potential PET-MAD proposed the forms. Each defect is in its lowest held charge, and a group such as OH is whole unless a note says otherwise. A layer's band edges are calculated apart, in the same functional on a k-mesh, and lined up by the potential at its inner atoms. They are the bulk material's, and lack a thin layer's confinement, though a monolayer's are those of the lone sheet. A crystal's have r²SCAN's shift from spin–orbit coupling, which nothing else has, and a glass's lie in the tails of its bands. Against 10 measured activation energies of H₂'s reaction with dangling bonds and of the H's loss, with zero-point terms, HSE06 was 0.35 eV off on average (16% of their size). That missed our marks, but beat predicting no change between like cases. The others' mean misses were: HISS 0.36 eV (17%), r²SCAN 0.39 eV (18%). At the Si and Ge of a channel, its barriers counted from H₂ in the gas were on average 0.33 eV too low (21%), and its energies to free an H atom 0.48 eV too high (18%). Some of the measured barriers count from H₂ dissolved in the oxide, which could move that first error by 0.1 eV (6%) either way. Those are all in Si, SiGe, SiC or SiO₂, and no other material's, passivant's or step's energy was checked. r²SCAN's anharmonic X–H stretches were on average 2.6% from 12 measured ones, some of them on free surfaces. That failed our check, as it did no better between like cases than predicting no change. Against 10 measured levels of dangling bonds at Si and SiC under SiO₂, HSE06 was 0.58 eV off on average (28% of the gap). That failed our check, as it did no better between like cases than predicting no change. On Si its +1/0 levels were on average 0.31 eV too low (28%), and its 0/−1 levels 0.13 eV too high (12%). On SiC those of a C adatom over a second-layer C, which may not be the measured centre, were 2.01 eV too high (62%). Against 46 measured levels of main-group defects in bulk crystals, placed in the middle of such stacks' channels, HSE06 gave a value for 43, and was 0.13 eV off on average (7% of the gap). That missed our marks, but beat predicting no change between like cases. Against 24 measured levels of transition metals placed likewise, HSE06 was 0.18 eV off on average (13% of the gap). That passed our check. Against 9 measured levels in insulators, which are less surely assigned, HSE06 gave a value for 7, and was 0.54 eV off on average (8% of the insulator's calculated gap), mostly too low. That missed our marks, but beat predicting no change between like cases. Against 36 measured valence offsets at insulators, HSE06 was 0.73 eV off on average (36% of their size), mostly too low. That missed our marks, but beat predicting no change between like cases. HSE06's isotropic hyperfine couplings were a median of 22% from 9 measured ones. That missed our marks, but beat predicting no change between like cases."], "members": [{"member": "at a depth of 0.7 Å (O137, which was bonded to one Hf and one Zr)", "note": "At mid-gap HSE06 has the charge +2 when bare, and +2 with the passivant. In HSE06's charge +4 the passivant has left the vacancy's neighbours, and bonds only to O225 and O135. That charge's energies and levels are those of the open vacancy with the passivant beside it. In HSE06's charge +3 the passivant has left the vacancy's neighbours, and bonds only to O229 and O135. That charge's energies and levels are those of the open vacancy with the passivant beside it. With the passivant: In charge +2 the atoms ended in different forms in HSE06 and r²SCAN, so part of their difference is one of structure.", "HSE06": 5.17, "HISS": 5.31, "r²SCAN": 5.32}, {"member": "at a depth of 3.0 Å (O98, which was bonded to two Hf and two Zr)", "note": "At mid-gap HSE06 has the charge +2 when bare, and +4 with the passivant. In HSE06's charge +4 the passivant has left the vacancy's neighbours, and bonds only to O199 and O83. That charge's energies and levels are those of the open vacancy with the passivant beside it. In HSE06's charge +3 the passivant has left the vacancy's neighbours, and bonds only to O199 and O83. That charge's energies and levels are those of the open vacancy with the passivant beside it. Bare: In r²SCAN charge +2 lies 1.63 eV lower, by its relaxation alone, once the defect has moved to a site nearby, which isn't counted here. With the passivant: In r²SCAN charge +4 lies 1.75 eV lower, by its relaxation alone, once the defect has moved to a site nearby, which isn't counted here.", "HSE06": 4.55, "HISS": 4.81, "r²SCAN": 4.52}, {"member": "at a depth of 5.9 Å (O57, which was bonded to two Zr and one Hf)", "note": "At mid-gap HSE06 has the charge +2 when bare, and +2 with the passivant. In HSE06's charge +4 the passivant has left the vacancy's neighbours, and bonds only to O81 and O93. That charge's energies and levels are those of the open vacancy with the passivant beside it. In HSE06's charge +3 the passivant has left the vacancy's neighbours, and bonds only to O81 and O93. That charge's energies and levels are those of the open vacancy with the passivant beside it.", "HSE06": 4.87, "HISS": 4.96, "r²SCAN": 5.01}], "agreement": {"margin": 0.05, "all methods": {"on_each_member's_sign": {"agree": 3, "disagree": 0}, "on_each_pair's_order": {"agree": 3, "disagree": 0}}, "HISS against HSE06": {"on_each_member's_sign": {"agree": 3, "disagree": 0}, "on_each_pair's_order": {"agree": 3, "disagree": 0}, "mean_difference": 0.163, "mean_absolute_difference_as_percent_of_the_mean_size": 3.4, "mean_absolute_difference_in_changes_between_members_as_percent_of_their_mean_size": 27.4}, "r²SCAN against HSE06": {"on_each_member's_sign": {"agree": 3, "disagree": 0}, "on_each_pair's_order": {"agree": 3, "disagree": 0}, "mean_difference": 0.0867, "mean_absolute_difference_as_percent_of_the_mean_size": 2.2, "mean_absolute_difference_in_changes_between_members_as_percent_of_their_mean_size": 29.0}}}, {"quantity": "the energy that passivation takes up, in eV, with atoms exchanged with their elements and the Fermi level at mid-gap in orthorhombic Hf₀.₅Zr₀.₅O₂", "methods_and_checks": ["Plane-wave PAW DFT, with waves that fade out about a cutoff of 510 eV and end at 561, the one k-point (¼, ¼, ¼) and 0.01 eV of Gaussian smearing. The meta-GGA r²SCAN and the screened hybrid HSE06 each relaxed all the atoms, at a fixed lattice. The learned potential PET-MAD proposed the forms. Each defect is in its lowest held charge, and a group such as OH is whole unless a note says otherwise. A layer's band edges are calculated apart, in the same functional on a k-mesh, and lined up by the potential at its inner atoms. They are the bulk material's, and lack a thin layer's confinement, though a monolayer's are those of the lone sheet. A crystal's have r²SCAN's shift from spin–orbit coupling, which nothing else has, and a glass's lie in the tails of its bands. Against 10 measured activation energies of H₂'s reaction with dangling bonds and of the H's loss, with zero-point terms, HSE06 was 0.35 eV off on average (16% of their size). That missed our marks, but beat predicting no change between like cases. The others' mean misses were: HISS 0.36 eV (17%), r²SCAN 0.39 eV (18%). At the Si and Ge of a channel, its barriers counted from H₂ in the gas were on average 0.33 eV too low (21%), and its energies to free an H atom 0.48 eV too high (18%). Some of the measured barriers count from H₂ dissolved in the oxide, which could move that first error by 0.1 eV (6%) either way. Those are all in Si, SiGe, SiC or SiO₂, and no other material's, passivant's or step's energy was checked. r²SCAN's anharmonic X–H stretches were on average 2.6% from 12 measured ones, some of them on free surfaces. That failed our check, as it did no better between like cases than predicting no change. Against 10 measured levels of dangling bonds at Si and SiC under SiO₂, HSE06 was 0.58 eV off on average (28% of the gap). That failed our check, as it did no better between like cases than predicting no change. On Si its +1/0 levels were on average 0.31 eV too low (28%), and its 0/−1 levels 0.13 eV too high (12%). On SiC those of a C adatom over a second-layer C, which may not be the measured centre, were 2.01 eV too high (62%). Against 46 measured levels of main-group defects in bulk crystals, placed in the middle of such stacks' channels, HSE06 gave a value for 43, and was 0.13 eV off on average (7% of the gap). That missed our marks, but beat predicting no change between like cases. Against 24 measured levels of transition metals placed likewise, HSE06 was 0.18 eV off on average (13% of the gap). That passed our check. Against 9 measured levels in insulators, which are less surely assigned, HSE06 gave a value for 7, and was 0.54 eV off on average (8% of the insulator's calculated gap), mostly too low. That missed our marks, but beat predicting no change between like cases. Against 36 measured valence offsets at insulators, HSE06 was 0.73 eV off on average (36% of their size), mostly too low. That missed our marks, but beat predicting no change between like cases. HSE06's isotropic hyperfine couplings were a median of 22% from 9 measured ones. That missed our marks, but beat predicting no change between like cases."], "members": [{"member": "at a depth of 0.7 Å (O137, which was bonded to one Hf and one Zr)", "note": "At mid-gap HSE06 has the charge +2 when bare, and +2 with the passivant. In HSE06's charge +4 the passivant has left the vacancy's neighbours, and bonds only to O225 and O135. That charge's energies and levels are those of the open vacancy with the passivant beside it. In HSE06's charge +3 the passivant has left the vacancy's neighbours, and bonds only to O229 and O135. That charge's energies and levels are those of the open vacancy with the passivant beside it. With the passivant: In charge +2 the atoms ended in different forms in HSE06 and r²SCAN, so part of their difference is one of structure.", "HSE06": -0.64, "r²SCAN": -0.65}, {"member": "at a depth of 3.0 Å (O98, which was bonded to two Hf and two Zr)", "note": "At mid-gap HSE06 has the charge +2 when bare, and +4 with the passivant. In HSE06's charge +4 the passivant has left the vacancy's neighbours, and bonds only to O199 and O83. That charge's energies and levels are those of the open vacancy with the passivant beside it. In HSE06's charge +3 the passivant has left the vacancy's neighbours, and bonds only to O199 and O83. That charge's energies and levels are those of the open vacancy with the passivant beside it. Bare: In r²SCAN charge +2 lies 1.63 eV lower, by its relaxation alone, once the defect has moved to a site nearby, which isn't counted here. With the passivant: In r²SCAN charge +4 lies 1.75 eV lower, by its relaxation alone, once the defect has moved to a site nearby, which isn't counted here.", "HSE06": -0.02, "r²SCAN": 0.14}, {"member": "at a depth of 5.9 Å (O57, which was bonded to two Zr and one Hf)", "note": "At mid-gap HSE06 has the charge +2 when bare, and +2 with the passivant. In HSE06's charge +4 the passivant has left the vacancy's neighbours, and bonds only to O81 and O93. That charge's energies and levels are those of the open vacancy with the passivant beside it. In HSE06's charge +3 the passivant has left the vacancy's neighbours, and bonds only to O81 and O93. That charge's energies and levels are those of the open vacancy with the passivant beside it.", "HSE06": -0.34, "HISS": -0.43, "r²SCAN": -0.34}]}, {"quantity": "the level +4/+3 with the passivant, in eV over the valence edge of orthorhombic Hf₀.₅Zr₀.₅O₂", "methods_and_checks": ["Plane-wave PAW DFT, with waves that fade out about a cutoff of 510 eV and end at 561, the one k-point (¼, ¼, ¼) and 0.01 eV of Gaussian smearing. The meta-GGA r²SCAN and the screened hybrid HSE06 each relaxed all the atoms, at a fixed lattice. The learned potential PET-MAD proposed the forms. Each defect is in its lowest held charge, and a group such as OH is whole unless a note says otherwise. A layer's band edges are calculated apart, in the same functional on a k-mesh, and lined up by the potential at its inner atoms. They are the bulk material's, and lack a thin layer's confinement, though a monolayer's are those of the lone sheet. A crystal's have r²SCAN's shift from spin–orbit coupling, which nothing else has, and a glass's lie in the tails of its bands. Against 10 measured activation energies of H₂'s reaction with dangling bonds and of the H's loss, with zero-point terms, HSE06 was 0.35 eV off on average (16% of their size). That missed our marks, but beat predicting no change between like cases. The others' mean misses were: HISS 0.36 eV (17%), r²SCAN 0.39 eV (18%). At the Si and Ge of a channel, its barriers counted from H₂ in the gas were on average 0.33 eV too low (21%), and its energies to free an H atom 0.48 eV too high (18%). Some of the measured barriers count from H₂ dissolved in the oxide, which could move that first error by 0.1 eV (6%) either way. Those are all in Si, SiGe, SiC or SiO₂, and no other material's, passivant's or step's energy was checked. r²SCAN's anharmonic X–H stretches were on average 2.6% from 12 measured ones, some of them on free surfaces. That failed our check, as it did no better between like cases than predicting no change. Against 10 measured levels of dangling bonds at Si and SiC under SiO₂, HSE06 was 0.58 eV off on average (28% of the gap). That failed our check, as it did no better between like cases than predicting no change. On Si its +1/0 levels were on average 0.31 eV too low (28%), and its 0/−1 levels 0.13 eV too high (12%). On SiC those of a C adatom over a second-layer C, which may not be the measured centre, were 2.01 eV too high (62%). Against 46 measured levels of main-group defects in bulk crystals, placed in the middle of such stacks' channels, HSE06 gave a value for 43, and was 0.13 eV off on average (7% of the gap). That missed our marks, but beat predicting no change between like cases. Against 24 measured levels of transition metals placed likewise, HSE06 was 0.18 eV off on average (13% of the gap). That passed our check. Against 9 measured levels in insulators, which are less surely assigned, HSE06 gave a value for 7, and was 0.54 eV off on average (8% of the insulator's calculated gap), mostly too low. That missed our marks, but beat predicting no change between like cases. Against 36 measured valence offsets at insulators, HSE06 was 0.73 eV off on average (36% of their size), mostly too low. That missed our marks, but beat predicting no change between like cases. HSE06's isotropic hyperfine couplings were a median of 22% from 9 measured ones. That missed our marks, but beat predicting no change between like cases."], "members": [{"member": "at a depth of 0.7 Å (O137, which was bonded to one Hf and one Zr)", "note": "In HSE06 these two charges are never the lowest together. In HSE06's charge +4 the passivant has left the vacancy's neighbours, and bonds only to O225 and O135. That charge's energies and levels are those of the open vacancy with the passivant beside it. In HSE06's charge +3 the passivant has left the vacancy's neighbours, and bonds only to O229 and O135. That charge's energies and levels are those of the open vacancy with the passivant beside it. With the passivant: In charge +2 the atoms ended in different forms in HSE06 and r²SCAN, so part of their difference is one of structure.", "HSE06": 3.73, "HISS": 4.31, "TASK": 3.08, "r²SCAN": 2.92}, {"member": "at a depth of 3.0 Å (O98, which was bonded to two Hf and two Zr)", "note": "In HSE06 these two charges are never the lowest together. In HSE06's charge +4 the passivant has left the vacancy's neighbours, and bonds only to O199 and O83. That charge's energies and levels are those of the open vacancy with the passivant beside it. In HSE06's charge +3 the passivant has left the vacancy's neighbours, and bonds only to O199 and O83. That charge's energies and levels are those of the open vacancy with the passivant beside it. Bare: In r²SCAN charge +2 lies 1.63 eV lower, by its relaxation alone, once the defect has moved to a site nearby, which isn't counted here. With the passivant: In r²SCAN charge +4 lies 1.75 eV lower, by its relaxation alone, once the defect has moved to a site nearby, which isn't counted here.", "HSE06": 3.47, "HISS": 4.08, "TASK": 3.05, "r²SCAN": 2.68}, {"member": "at a depth of 5.9 Å (O57, which was bonded to two Zr and one Hf)", "note": "In HSE06 these two charges are never the lowest together. In HSE06's charge +4 the passivant has left the vacancy's neighbours, and bonds only to O81 and O93. That charge's energies and levels are those of the open vacancy with the passivant beside it. In HSE06's charge +3 the passivant has left the vacancy's neighbours, and bonds only to O81 and O93. That charge's energies and levels are those of the open vacancy with the passivant beside it.", "HSE06": 3.57, "HISS": 4.17, "TASK": 3.1, "r²SCAN": 2.75}], "agreement": {"margin": 0.05, "HISS against HSE06": {"on_each_member's_sign": {"agree": 3, "disagree": 0}, "on_each_pair's_order": {"agree": 3, "disagree": 0}, "mean_difference": 0.597, "mean_absolute_difference_as_percent_of_the_mean_size": 16.6, "mean_absolute_difference_in_changes_between_members_as_percent_of_their_mean_size": 11.5}, "TASK against HSE06": {"on_each_member's_sign": {"agree": 3, "disagree": 0}, "on_each_pair's_order": {"agree": 0, "disagree": 0, "too_close_to_tell": 3}, "mean_difference": -0.513, "mean_absolute_difference_as_percent_of_the_mean_size": 14.3, "mean_absolute_difference_in_changes_between_members_as_percent_of_their_mean_size": 88.5}, "r²SCAN against HSE06": {"on_each_member's_sign": {"agree": 3, "disagree": 0}, "on_each_pair's_order": {"agree": 3, "disagree": 0}, "mean_difference": -0.807, "mean_absolute_difference_as_percent_of_the_mean_size": 22.5, "mean_absolute_difference_in_changes_between_members_as_percent_of_their_mean_size": 11.5}}}, {"quantity": "the level +4/+2 with the passivant, in eV over the valence edge of orthorhombic Hf₀.₅Zr₀.₅O₂", "methods_and_checks": ["Plane-wave PAW DFT, with waves that fade out about a cutoff of 510 eV and end at 561, the one k-point (¼, ¼, ¼) and 0.01 eV of Gaussian smearing. The meta-GGA r²SCAN and the screened hybrid HSE06 each relaxed all the atoms, at a fixed lattice. The learned potential PET-MAD proposed the forms. Each defect is in its lowest held charge, and a group such as OH is whole unless a note says otherwise. A layer's band edges are calculated apart, in the same functional on a k-mesh, and lined up by the potential at its inner atoms. They are the bulk material's, and lack a thin layer's confinement, though a monolayer's are those of the lone sheet. A crystal's have r²SCAN's shift from spin–orbit coupling, which nothing else has, and a glass's lie in the tails of its bands. Against 10 measured activation energies of H₂'s reaction with dangling bonds and of the H's loss, with zero-point terms, HSE06 was 0.35 eV off on average (16% of their size). That missed our marks, but beat predicting no change between like cases. The others' mean misses were: HISS 0.36 eV (17%), r²SCAN 0.39 eV (18%). At the Si and Ge of a channel, its barriers counted from H₂ in the gas were on average 0.33 eV too low (21%), and its energies to free an H atom 0.48 eV too high (18%). Some of the measured barriers count from H₂ dissolved in the oxide, which could move that first error by 0.1 eV (6%) either way. Those are all in Si, SiGe, SiC or SiO₂, and no other material's, passivant's or step's energy was checked. r²SCAN's anharmonic X–H stretches were on average 2.6% from 12 measured ones, some of them on free surfaces. That failed our check, as it did no better between like cases than predicting no change. Against 10 measured levels of dangling bonds at Si and SiC under SiO₂, HSE06 was 0.58 eV off on average (28% of the gap). That failed our check, as it did no better between like cases than predicting no change. On Si its +1/0 levels were on average 0.31 eV too low (28%), and its 0/−1 levels 0.13 eV too high (12%). On SiC those of a C adatom over a second-layer C, which may not be the measured centre, were 2.01 eV too high (62%). Against 46 measured levels of main-group defects in bulk crystals, placed in the middle of such stacks' channels, HSE06 gave a value for 43, and was 0.13 eV off on average (7% of the gap). That missed our marks, but beat predicting no change between like cases. Against 24 measured levels of transition metals placed likewise, HSE06 was 0.18 eV off on average (13% of the gap). That passed our check. Against 9 measured levels in insulators, which are less surely assigned, HSE06 gave a value for 7, and was 0.54 eV off on average (8% of the insulator's calculated gap), mostly too low. That missed our marks, but beat predicting no change between like cases. Against 36 measured valence offsets at insulators, HSE06 was 0.73 eV off on average (36% of their size), mostly too low. That missed our marks, but beat predicting no change between like cases. HSE06's isotropic hyperfine couplings were a median of 22% from 9 measured ones. That missed our marks, but beat predicting no change between like cases."], "members": [{"member": "at a depth of 0.7 Å (O137, which was bonded to one Hf and one Zr)", "note": "In HSE06's charge +4 the passivant has left the vacancy's neighbours, and bonds only to O225 and O135. That charge's energies and levels are those of the open vacancy with the passivant beside it. In HSE06's charge +3 the passivant has left the vacancy's neighbours, and bonds only to O229 and O135. That charge's energies and levels are those of the open vacancy with the passivant beside it. With the passivant: In charge +2 the atoms ended in different forms in HSE06 and r²SCAN, so part of their difference is one of structure.", "HSE06": 2.65, "HISS": 3.23, "TASK": 1.93, "r²SCAN": 1.85}, {"member": "at a depth of 3.0 Å (O98, which was bonded to two Hf and two Zr)", "note": "In HSE06's charge +4 the passivant has left the vacancy's neighbours, and bonds only to O199 and O83. That charge's energies and levels are those of the open vacancy with the passivant beside it. In HSE06's charge +3 the passivant has left the vacancy's neighbours, and bonds only to O199 and O83. That charge's energies and levels are those of the open vacancy with the passivant beside it. Bare: In r²SCAN charge +2 lies 1.63 eV lower, by its relaxation alone, once the defect has moved to a site nearby, which isn't counted here. With the passivant: In r²SCAN charge +4 lies 1.75 eV lower, by its relaxation alone, once the defect has moved to a site nearby, which isn't counted here.", "HSE06": 2.85, "HISS": 3.43, "TASK": 2.16, "r²SCAN": 2.02}, {"member": "at a depth of 5.9 Å (O57, which was bonded to two Zr and one Hf)", "note": "In HSE06's charge +4 the passivant has left the vacancy's neighbours, and bonds only to O81 and O93. That charge's energies and levels are those of the open vacancy with the passivant beside it. In HSE06's charge +3 the passivant has left the vacancy's neighbours, and bonds only to O81 and O93. That charge's energies and levels are those of the open vacancy with the passivant beside it.", "HSE06": 2.49, "HISS": 3.03, "TASK": 1.87, "r²SCAN": 1.69}], "agreement": {"margin": 0.05, "HISS against HSE06": {"on_each_member's_sign": {"agree": 3, "disagree": 0}, "on_each_pair's_order": {"agree": 3, "disagree": 0}, "mean_difference": 0.567, "mean_absolute_difference_as_percent_of_the_mean_size": 21.3, "mean_absolute_difference_in_changes_between_members_as_percent_of_their_mean_size": 11.1}, "TASK against HSE06": {"on_each_member's_sign": {"agree": 3, "disagree": 0}, "on_each_pair's_order": {"agree": 3, "disagree": 0}, "mean_difference": -0.677, "mean_absolute_difference_as_percent_of_the_mean_size": 25.4, "mean_absolute_difference_in_changes_between_members_as_percent_of_their_mean_size": 27.8}, "r²SCAN against HSE06": {"on_each_member's_sign": {"agree": 3, "disagree": 0}, "on_each_pair's_order": {"agree": 3, "disagree": 0}, "mean_difference": -0.81, "mean_absolute_difference_as_percent_of_the_mean_size": 30.4, "mean_absolute_difference_in_changes_between_members_as_percent_of_their_mean_size": 8.3}}}, {"quantity": "the level +3/+2 with the passivant, in eV over the valence edge of orthorhombic Hf₀.₅Zr₀.₅O₂", "methods_and_checks": ["Plane-wave PAW DFT, with waves that fade out about a cutoff of 510 eV and end at 561, the one k-point (¼, ¼, ¼) and 0.01 eV of Gaussian smearing. The meta-GGA r²SCAN and the screened hybrid HSE06 each relaxed all the atoms, at a fixed lattice. The learned potential PET-MAD proposed the forms. Each defect is in its lowest held charge, and a group such as OH is whole unless a note says otherwise. A layer's band edges are calculated apart, in the same functional on a k-mesh, and lined up by the potential at its inner atoms. They are the bulk material's, and lack a thin layer's confinement, though a monolayer's are those of the lone sheet. A crystal's have r²SCAN's shift from spin–orbit coupling, which nothing else has, and a glass's lie in the tails of its bands. Against 10 measured activation energies of H₂'s reaction with dangling bonds and of the H's loss, with zero-point terms, HSE06 was 0.35 eV off on average (16% of their size). That missed our marks, but beat predicting no change between like cases. The others' mean misses were: HISS 0.36 eV (17%), r²SCAN 0.39 eV (18%). At the Si and Ge of a channel, its barriers counted from H₂ in the gas were on average 0.33 eV too low (21%), and its energies to free an H atom 0.48 eV too high (18%). Some of the measured barriers count from H₂ dissolved in the oxide, which could move that first error by 0.1 eV (6%) either way. Those are all in Si, SiGe, SiC or SiO₂, and no other material's, passivant's or step's energy was checked. r²SCAN's anharmonic X–H stretches were on average 2.6% from 12 measured ones, some of them on free surfaces. That failed our check, as it did no better between like cases than predicting no change. Against 10 measured levels of dangling bonds at Si and SiC under SiO₂, HSE06 was 0.58 eV off on average (28% of the gap). That failed our check, as it did no better between like cases than predicting no change. On Si its +1/0 levels were on average 0.31 eV too low (28%), and its 0/−1 levels 0.13 eV too high (12%). On SiC those of a C adatom over a second-layer C, which may not be the measured centre, were 2.01 eV too high (62%). Against 46 measured levels of main-group defects in bulk crystals, placed in the middle of such stacks' channels, HSE06 gave a value for 43, and was 0.13 eV off on average (7% of the gap). That missed our marks, but beat predicting no change between like cases. Against 24 measured levels of transition metals placed likewise, HSE06 was 0.18 eV off on average (13% of the gap). That passed our check. Against 9 measured levels in insulators, which are less surely assigned, HSE06 gave a value for 7, and was 0.54 eV off on average (8% of the insulator's calculated gap), mostly too low. That missed our marks, but beat predicting no change between like cases. Against 36 measured valence offsets at insulators, HSE06 was 0.73 eV off on average (36% of their size), mostly too low. That missed our marks, but beat predicting no change between like cases. HSE06's isotropic hyperfine couplings were a median of 22% from 9 measured ones. That missed our marks, but beat predicting no change between like cases."], "members": [{"member": "at a depth of 0.7 Å (O137, which was bonded to one Hf and one Zr)", "note": "In HSE06 these two charges are never the lowest together. In HSE06's charge +4 the passivant has left the vacancy's neighbours, and bonds only to O225 and O135. That charge's energies and levels are those of the open vacancy with the passivant beside it. In HSE06's charge +3 the passivant has left the vacancy's neighbours, and bonds only to O229 and O135. That charge's energies and levels are those of the open vacancy with the passivant beside it. With the passivant: In charge +2 the atoms ended in different forms in HSE06 and r²SCAN, so part of their difference is one of structure.", "HSE06": 1.57, "HISS": 2.16, "TASK": 0.78, "r²SCAN": 0.78}, {"member": "at a depth of 3.0 Å (O98, which was bonded to two Hf and two Zr)", "note": "In HSE06 these two charges are never the lowest together. In HSE06's charge +4 the passivant has left the vacancy's neighbours, and bonds only to O199 and O83. That charge's energies and levels are those of the open vacancy with the passivant beside it. In HSE06's charge +3 the passivant has left the vacancy's neighbours, and bonds only to O199 and O83. That charge's energies and levels are those of the open vacancy with the passivant beside it. Bare: In r²SCAN charge +2 lies 1.63 eV lower, by its relaxation alone, once the defect has moved to a site nearby, which isn't counted here. With the passivant: In r²SCAN charge +4 lies 1.75 eV lower, by its relaxation alone, once the defect has moved to a site nearby, which isn't counted here.", "HSE06": 2.23, "HISS": 2.78, "TASK": 1.26, "r²SCAN": 1.36}, {"member": "at a depth of 5.9 Å (O57, which was bonded to two Zr and one Hf)", "note": "In HSE06 these two charges are never the lowest together. In HSE06's charge +4 the passivant has left the vacancy's neighbours, and bonds only to O81 and O93. That charge's energies and levels are those of the open vacancy with the passivant beside it. In HSE06's charge +3 the passivant has left the vacancy's neighbours, and bonds only to O81 and O93. That charge's energies and levels are those of the open vacancy with the passivant beside it.", "HSE06": 1.4, "HISS": 1.9, "TASK": 0.63, "r²SCAN": 0.63}], "agreement": {"margin": 0.05, "HISS against HSE06": {"on_each_member's_sign": {"agree": 3, "disagree": 0}, "on_each_pair's_order": {"agree": 3, "disagree": 0}, "mean_difference": 0.547, "mean_absolute_difference_as_percent_of_the_mean_size": 31.5, "mean_absolute_difference_in_changes_between_members_as_percent_of_their_mean_size": 10.8}, "TASK against HSE06": {"on_each_member's_sign": {"agree": 3, "disagree": 0}, "on_each_pair's_order": {"agree": 3, "disagree": 0}, "mean_difference": -0.843, "mean_absolute_difference_as_percent_of_the_mean_size": 48.7, "mean_absolute_difference_in_changes_between_members_as_percent_of_their_mean_size": 24.1}, "r²SCAN against HSE06": {"on_each_member's_sign": {"agree": 3, "disagree": 0}, "on_each_pair's_order": {"agree": 3, "disagree": 0}, "mean_difference": -0.81, "mean_absolute_difference_as_percent_of_the_mean_size": 46.7, "mean_absolute_difference_in_changes_between_members_as_percent_of_their_mean_size": 12.0}}}, {"quantity": "the level +2/+1 with the passivant, in eV over the valence edge of orthorhombic Hf₀.₅Zr₀.₅O₂", "methods_and_checks": ["Plane-wave PAW DFT, with waves that fade out about a cutoff of 510 eV and end at 561, the one k-point (¼, ¼, ¼) and 0.01 eV of Gaussian smearing. The meta-GGA r²SCAN and the screened hybrid HSE06 each relaxed all the atoms, at a fixed lattice. The learned potential PET-MAD proposed the forms. Each defect is in its lowest held charge, and a group such as OH is whole unless a note says otherwise. A layer's band edges are calculated apart, in the same functional on a k-mesh, and lined up by the potential at its inner atoms. They are the bulk material's, and lack a thin layer's confinement, though a monolayer's are those of the lone sheet. A crystal's have r²SCAN's shift from spin–orbit coupling, which nothing else has, and a glass's lie in the tails of its bands. Against 10 measured activation energies of H₂'s reaction with dangling bonds and of the H's loss, with zero-point terms, HSE06 was 0.35 eV off on average (16% of their size). That missed our marks, but beat predicting no change between like cases. The others' mean misses were: HISS 0.36 eV (17%), r²SCAN 0.39 eV (18%). At the Si and Ge of a channel, its barriers counted from H₂ in the gas were on average 0.33 eV too low (21%), and its energies to free an H atom 0.48 eV too high (18%). Some of the measured barriers count from H₂ dissolved in the oxide, which could move that first error by 0.1 eV (6%) either way. Those are all in Si, SiGe, SiC or SiO₂, and no other material's, passivant's or step's energy was checked. r²SCAN's anharmonic X–H stretches were on average 2.6% from 12 measured ones, some of them on free surfaces. That failed our check, as it did no better between like cases than predicting no change. Against 10 measured levels of dangling bonds at Si and SiC under SiO₂, HSE06 was 0.58 eV off on average (28% of the gap). That failed our check, as it did no better between like cases than predicting no change. On Si its +1/0 levels were on average 0.31 eV too low (28%), and its 0/−1 levels 0.13 eV too high (12%). On SiC those of a C adatom over a second-layer C, which may not be the measured centre, were 2.01 eV too high (62%). Against 46 measured levels of main-group defects in bulk crystals, placed in the middle of such stacks' channels, HSE06 gave a value for 43, and was 0.13 eV off on average (7% of the gap). That missed our marks, but beat predicting no change between like cases. Against 24 measured levels of transition metals placed likewise, HSE06 was 0.18 eV off on average (13% of the gap). That passed our check. Against 9 measured levels in insulators, which are less surely assigned, HSE06 gave a value for 7, and was 0.54 eV off on average (8% of the insulator's calculated gap), mostly too low. That missed our marks, but beat predicting no change between like cases. Against 36 measured valence offsets at insulators, HSE06 was 0.73 eV off on average (36% of their size), mostly too low. That missed our marks, but beat predicting no change between like cases. HSE06's isotropic hyperfine couplings were a median of 22% from 9 measured ones. That missed our marks, but beat predicting no change between like cases."], "members": [{"member": "at a depth of 0.7 Å (O137, which was bonded to one Hf and one Zr)", "note": "In HSE06 these two charges are never the lowest together. In HSE06's charge +4 the passivant has left the vacancy's neighbours, and bonds only to O225 and O135. That charge's energies and levels are those of the open vacancy with the passivant beside it. In HSE06's charge +3 the passivant has left the vacancy's neighbours, and bonds only to O229 and O135. That charge's energies and levels are those of the open vacancy with the passivant beside it. With the passivant: In charge +2 the atoms ended in different forms in HSE06 and r²SCAN, so part of their difference is one of structure.", "HSE06": 5.02, "HISS": 5.59, "TASK": 4.72, "r²SCAN": 4.22}, {"member": "at a depth of 3.0 Å (O98, which was bonded to two Hf and two Zr)", "note": "In HSE06 these two charges are never the lowest together. In HSE06's charge +4 the passivant has left the vacancy's neighbours, and bonds only to O199 and O83. That charge's energies and levels are those of the open vacancy with the passivant beside it. In HSE06's charge +3 the passivant has left the vacancy's neighbours, and bonds only to O199 and O83. That charge's energies and levels are those of the open vacancy with the passivant beside it. Bare: In r²SCAN charge +2 lies 1.63 eV lower, by its relaxation alone, once the defect has moved to a site nearby, which isn't counted here. With the passivant: In r²SCAN charge +4 lies 1.75 eV lower, by its relaxation alone, once the defect has moved to a site nearby, which isn't counted here.", "HSE06": 4.8, "HISS": 5.43, "TASK": 4.51, "r²SCAN": 3.98}, {"member": "at a depth of 5.9 Å (O57, which was bonded to two Zr and one Hf)", "note": "In HSE06 these two charges are never the lowest together. In HSE06's charge +4 the passivant has left the vacancy's neighbours, and bonds only to O81 and O93. That charge's energies and levels are those of the open vacancy with the passivant beside it. In HSE06's charge +3 the passivant has left the vacancy's neighbours, and bonds only to O81 and O93. That charge's energies and levels are those of the open vacancy with the passivant beside it.", "HSE06": 4.73, "HISS": 5.44, "TASK": 4.24, "r²SCAN": 3.78}], "agreement": {"margin": 0.05, "HISS against HSE06": {"on_each_member's_sign": {"agree": 3, "disagree": 0}, "on_each_pair's_order": {"agree": 2, "disagree": 0, "too_close_to_tell": 1}, "mean_difference": 0.637, "mean_absolute_difference_as_percent_of_the_mean_size": 13.1, "mean_absolute_difference_in_changes_between_members_as_percent_of_their_mean_size": 48.3}, "TASK against HSE06": {"on_each_member's_sign": {"agree": 3, "disagree": 0}, "on_each_pair's_order": {"agree": 3, "disagree": 0}, "mean_difference": -0.36, "mean_absolute_difference_as_percent_of_the_mean_size": 7.4, "mean_absolute_difference_in_changes_between_members_as_percent_of_their_mean_size": 69.0}, "r²SCAN against HSE06": {"on_each_member's_sign": {"agree": 3, "disagree": 0}, "on_each_pair's_order": {"agree": 3, "disagree": 0}, "mean_difference": -0.857, "mean_absolute_difference_as_percent_of_the_mean_size": 17.7, "mean_absolute_difference_in_changes_between_members_as_percent_of_their_mean_size": 51.7}}}, {"quantity": "the level +2/0 with the passivant, in eV over the valence edge of orthorhombic Hf₀.₅Zr₀.₅O₂", "methods_and_checks": ["Plane-wave PAW DFT, with waves that fade out about a cutoff of 510 eV and end at 561, the one k-point (¼, ¼, ¼) and 0.01 eV of Gaussian smearing. The meta-GGA r²SCAN and the screened hybrid HSE06 each relaxed all the atoms, at a fixed lattice. The learned potential PET-MAD proposed the forms. Each defect is in its lowest held charge, and a group such as OH is whole unless a note says otherwise. A layer's band edges are calculated apart, in the same functional on a k-mesh, and lined up by the potential at its inner atoms. They are the bulk material's, and lack a thin layer's confinement, though a monolayer's are those of the lone sheet. A crystal's have r²SCAN's shift from spin–orbit coupling, which nothing else has, and a glass's lie in the tails of its bands. Against 10 measured activation energies of H₂'s reaction with dangling bonds and of the H's loss, with zero-point terms, HSE06 was 0.35 eV off on average (16% of their size). That missed our marks, but beat predicting no change between like cases. The others' mean misses were: HISS 0.36 eV (17%), r²SCAN 0.39 eV (18%). At the Si and Ge of a channel, its barriers counted from H₂ in the gas were on average 0.33 eV too low (21%), and its energies to free an H atom 0.48 eV too high (18%). Some of the measured barriers count from H₂ dissolved in the oxide, which could move that first error by 0.1 eV (6%) either way. Those are all in Si, SiGe, SiC or SiO₂, and no other material's, passivant's or step's energy was checked. r²SCAN's anharmonic X–H stretches were on average 2.6% from 12 measured ones, some of them on free surfaces. That failed our check, as it did no better between like cases than predicting no change. Against 10 measured levels of dangling bonds at Si and SiC under SiO₂, HSE06 was 0.58 eV off on average (28% of the gap). That failed our check, as it did no better between like cases than predicting no change. On Si its +1/0 levels were on average 0.31 eV too low (28%), and its 0/−1 levels 0.13 eV too high (12%). On SiC those of a C adatom over a second-layer C, which may not be the measured centre, were 2.01 eV too high (62%). Against 46 measured levels of main-group defects in bulk crystals, placed in the middle of such stacks' channels, HSE06 gave a value for 43, and was 0.13 eV off on average (7% of the gap). That missed our marks, but beat predicting no change between like cases. Against 24 measured levels of transition metals placed likewise, HSE06 was 0.18 eV off on average (13% of the gap). That passed our check. Against 9 measured levels in insulators, which are less surely assigned, HSE06 gave a value for 7, and was 0.54 eV off on average (8% of the insulator's calculated gap), mostly too low. That missed our marks, but beat predicting no change between like cases. Against 36 measured valence offsets at insulators, HSE06 was 0.73 eV off on average (36% of their size), mostly too low. That missed our marks, but beat predicting no change between like cases. HSE06's isotropic hyperfine couplings were a median of 22% from 9 measured ones. That missed our marks, but beat predicting no change between like cases."], "members": [{"member": "at a depth of 0.7 Å (O137, which was bonded to one Hf and one Zr)", "note": "In HSE06's charge +4 the passivant has left the vacancy's neighbours, and bonds only to O225 and O135. That charge's energies and levels are those of the open vacancy with the passivant beside it. In HSE06's charge +3 the passivant has left the vacancy's neighbours, and bonds only to O229 and O135. That charge's energies and levels are those of the open vacancy with the passivant beside it. With the passivant: In charge +2 the atoms ended in different forms in HSE06 and r²SCAN, so part of their difference is one of structure.", "HSE06": 4.32, "HISS": 4.98, "TASK": 3.77, "r²SCAN": 3.48}, {"member": "at a depth of 3.0 Å (O98, which was bonded to two Hf and two Zr)", "note": "In HSE06's charge +4 the passivant has left the vacancy's neighbours, and bonds only to O199 and O83. That charge's energies and levels are those of the open vacancy with the passivant beside it. In HSE06's charge +3 the passivant has left the vacancy's neighbours, and bonds only to O199 and O83. That charge's energies and levels are those of the open vacancy with the passivant beside it. Bare: In r²SCAN charge +2 lies 1.63 eV lower, by its relaxation alone, once the defect has moved to a site nearby, which isn't counted here. With the passivant: In r²SCAN charge +4 lies 1.75 eV lower, by its relaxation alone, once the defect has moved to a site nearby, which isn't counted here.", "HSE06": 3.58, "HISS": 4.2, "TASK": 2.99, "r²SCAN": 2.74}, {"member": "at a depth of 5.9 Å (O57, which was bonded to two Zr and one Hf)", "note": "In HSE06's charge +4 the passivant has left the vacancy's neighbours, and bonds only to O81 and O93. That charge's energies and levels are those of the open vacancy with the passivant beside it. In HSE06's charge +3 the passivant has left the vacancy's neighbours, and bonds only to O81 and O93. That charge's energies and levels are those of the open vacancy with the passivant beside it.", "HSE06": 3.42, "HISS": 4.04, "TASK": 2.86, "r²SCAN": 2.6}], "agreement": {"margin": 0.05, "HISS against HSE06": {"on_each_member's_sign": {"agree": 3, "disagree": 0}, "on_each_pair's_order": {"agree": 3, "disagree": 0}, "mean_difference": 0.633, "mean_absolute_difference_as_percent_of_the_mean_size": 16.8, "mean_absolute_difference_in_changes_between_members_as_percent_of_their_mean_size": 4.4}, "TASK against HSE06": {"on_each_member's_sign": {"agree": 3, "disagree": 0}, "on_each_pair's_order": {"agree": 3, "disagree": 0}, "mean_difference": -0.567, "mean_absolute_difference_as_percent_of_the_mean_size": 15.0, "mean_absolute_difference_in_changes_between_members_as_percent_of_their_mean_size": 4.4}, "r²SCAN against HSE06": {"on_each_member's_sign": {"agree": 3, "disagree": 0}, "on_each_pair's_order": {"agree": 3, "disagree": 0}, "mean_difference": -0.833, "mean_absolute_difference_as_percent_of_the_mean_size": 22.1, "mean_absolute_difference_in_changes_between_members_as_percent_of_their_mean_size": 2.2}}}, {"quantity": "the level +1/0 with the passivant, in eV over the valence edge of orthorhombic Hf₀.₅Zr₀.₅O₂", "methods_and_checks": ["Plane-wave PAW DFT, with waves that fade out about a cutoff of 510 eV and end at 561, the one k-point (¼, ¼, ¼) and 0.01 eV of Gaussian smearing. The meta-GGA r²SCAN and the screened hybrid HSE06 each relaxed all the atoms, at a fixed lattice. The learned potential PET-MAD proposed the forms. Each defect is in its lowest held charge, and a group such as OH is whole unless a note says otherwise. A layer's band edges are calculated apart, in the same functional on a k-mesh, and lined up by the potential at its inner atoms. They are the bulk material's, and lack a thin layer's confinement, though a monolayer's are those of the lone sheet. A crystal's have r²SCAN's shift from spin–orbit coupling, which nothing else has, and a glass's lie in the tails of its bands. Against 10 measured activation energies of H₂'s reaction with dangling bonds and of the H's loss, with zero-point terms, HSE06 was 0.35 eV off on average (16% of their size). That missed our marks, but beat predicting no change between like cases. The others' mean misses were: HISS 0.36 eV (17%), r²SCAN 0.39 eV (18%). At the Si and Ge of a channel, its barriers counted from H₂ in the gas were on average 0.33 eV too low (21%), and its energies to free an H atom 0.48 eV too high (18%). Some of the measured barriers count from H₂ dissolved in the oxide, which could move that first error by 0.1 eV (6%) either way. Those are all in Si, SiGe, SiC or SiO₂, and no other material's, passivant's or step's energy was checked. r²SCAN's anharmonic X–H stretches were on average 2.6% from 12 measured ones, some of them on free surfaces. That failed our check, as it did no better between like cases than predicting no change. Against 10 measured levels of dangling bonds at Si and SiC under SiO₂, HSE06 was 0.58 eV off on average (28% of the gap). That failed our check, as it did no better between like cases than predicting no change. On Si its +1/0 levels were on average 0.31 eV too low (28%), and its 0/−1 levels 0.13 eV too high (12%). On SiC those of a C adatom over a second-layer C, which may not be the measured centre, were 2.01 eV too high (62%). Against 46 measured levels of main-group defects in bulk crystals, placed in the middle of such stacks' channels, HSE06 gave a value for 43, and was 0.13 eV off on average (7% of the gap). That missed our marks, but beat predicting no change between like cases. Against 24 measured levels of transition metals placed likewise, HSE06 was 0.18 eV off on average (13% of the gap). That passed our check. Against 9 measured levels in insulators, which are less surely assigned, HSE06 gave a value for 7, and was 0.54 eV off on average (8% of the insulator's calculated gap), mostly too low. That missed our marks, but beat predicting no change between like cases. Against 36 measured valence offsets at insulators, HSE06 was 0.73 eV off on average (36% of their size), mostly too low. That missed our marks, but beat predicting no change between like cases. HSE06's isotropic hyperfine couplings were a median of 22% from 9 measured ones. That missed our marks, but beat predicting no change between like cases."], "members": [{"member": "at a depth of 0.7 Å (O137, which was bonded to one Hf and one Zr)", "note": "In HSE06 these two charges are never the lowest together. In HSE06's charge +4 the passivant has left the vacancy's neighbours, and bonds only to O225 and O135. That charge's energies and levels are those of the open vacancy with the passivant beside it. In HSE06's charge +3 the passivant has left the vacancy's neighbours, and bonds only to O229 and O135. That charge's energies and levels are those of the open vacancy with the passivant beside it. With the passivant: In charge +2 the atoms ended in different forms in HSE06 and r²SCAN, so part of their difference is one of structure.", "HSE06": 3.62, "HISS": 4.37, "TASK": 2.82, "r²SCAN": 2.75}, {"member": "at a depth of 3.0 Å (O98, which was bonded to two Hf and two Zr)", "note": "In HSE06 these two charges are never the lowest together. In HSE06's charge +4 the passivant has left the vacancy's neighbours, and bonds only to O199 and O83. That charge's energies and levels are those of the open vacancy with the passivant beside it. In HSE06's charge +3 the passivant has left the vacancy's neighbours, and bonds only to O199 and O83. That charge's energies and levels are those of the open vacancy with the passivant beside it. Bare: In r²SCAN charge +2 lies 1.63 eV lower, by its relaxation alone, once the defect has moved to a site nearby, which isn't counted here. With the passivant: In r²SCAN charge +4 lies 1.75 eV lower, by its relaxation alone, once the defect has moved to a site nearby, which isn't counted here.", "HSE06": 2.36, "HISS": 2.96, "TASK": 1.47, "r²SCAN": 1.51}, {"member": "at a depth of 5.9 Å (O57, which was bonded to two Zr and one Hf)", "note": "In HSE06 these two charges are never the lowest together. In HSE06's charge +4 the passivant has left the vacancy's neighbours, and bonds only to O81 and O93. That charge's energies and levels are those of the open vacancy with the passivant beside it. In HSE06's charge +3 the passivant has left the vacancy's neighbours, and bonds only to O81 and O93. That charge's energies and levels are those of the open vacancy with the passivant beside it.", "HSE06": 2.11, "HISS": 2.64, "TASK": 1.49, "r²SCAN": 1.42}], "agreement": {"margin": 0.05, "HISS against HSE06": {"on_each_member's_sign": {"agree": 3, "disagree": 0}, "on_each_pair's_order": {"agree": 3, "disagree": 0}, "mean_difference": 0.627, "mean_absolute_difference_as_percent_of_the_mean_size": 23.2, "mean_absolute_difference_in_changes_between_members_as_percent_of_their_mean_size": 14.6}, "TASK against HSE06": {"on_each_member's_sign": {"agree": 3, "disagree": 0}, "on_each_pair's_order": {"agree": 2, "disagree": 0, "too_close_to_tell": 1}, "mean_difference": -0.77, "mean_absolute_difference_as_percent_of_the_mean_size": 28.6, "mean_absolute_difference_in_changes_between_members_as_percent_of_their_mean_size": 17.9}, "r²SCAN against HSE06": {"on_each_member's_sign": {"agree": 3, "disagree": 0}, "on_each_pair's_order": {"agree": 3, "disagree": 0}, "mean_difference": -0.803, "mean_absolute_difference_as_percent_of_the_mean_size": 29.8, "mean_absolute_difference_in_changes_between_members_as_percent_of_their_mean_size": 11.9}}}, {"quantity": "the level 0/−1 with the passivant, in eV over the valence edge of orthorhombic Hf₀.₅Zr₀.₅O₂", "methods_and_checks": ["Plane-wave PAW DFT, with waves that fade out about a cutoff of 510 eV and end at 561, the one k-point (¼, ¼, ¼) and 0.01 eV of Gaussian smearing. The meta-GGA r²SCAN and the screened hybrid HSE06 each relaxed all the atoms, at a fixed lattice. The learned potential PET-MAD proposed the forms. Each defect is in its lowest held charge, and a group such as OH is whole unless a note says otherwise. A layer's band edges are calculated apart, in the same functional on a k-mesh, and lined up by the potential at its inner atoms. They are the bulk material's, and lack a thin layer's confinement, though a monolayer's are those of the lone sheet. A crystal's have r²SCAN's shift from spin–orbit coupling, which nothing else has, and a glass's lie in the tails of its bands. Against 10 measured activation energies of H₂'s reaction with dangling bonds and of the H's loss, with zero-point terms, HSE06 was 0.35 eV off on average (16% of their size). That missed our marks, but beat predicting no change between like cases. The others' mean misses were: HISS 0.36 eV (17%), r²SCAN 0.39 eV (18%). At the Si and Ge of a channel, its barriers counted from H₂ in the gas were on average 0.33 eV too low (21%), and its energies to free an H atom 0.48 eV too high (18%). Some of the measured barriers count from H₂ dissolved in the oxide, which could move that first error by 0.1 eV (6%) either way. Those are all in Si, SiGe, SiC or SiO₂, and no other material's, passivant's or step's energy was checked. r²SCAN's anharmonic X–H stretches were on average 2.6% from 12 measured ones, some of them on free surfaces. That failed our check, as it did no better between like cases than predicting no change. Against 10 measured levels of dangling bonds at Si and SiC under SiO₂, HSE06 was 0.58 eV off on average (28% of the gap). That failed our check, as it did no better between like cases than predicting no change. On Si its +1/0 levels were on average 0.31 eV too low (28%), and its 0/−1 levels 0.13 eV too high (12%). On SiC those of a C adatom over a second-layer C, which may not be the measured centre, were 2.01 eV too high (62%). Against 46 measured levels of main-group defects in bulk crystals, placed in the middle of such stacks' channels, HSE06 gave a value for 43, and was 0.13 eV off on average (7% of the gap). That missed our marks, but beat predicting no change between like cases. Against 24 measured levels of transition metals placed likewise, HSE06 was 0.18 eV off on average (13% of the gap). That passed our check. Against 9 measured levels in insulators, which are less surely assigned, HSE06 gave a value for 7, and was 0.54 eV off on average (8% of the insulator's calculated gap), mostly too low. That missed our marks, but beat predicting no change between like cases. Against 36 measured valence offsets at insulators, HSE06 was 0.73 eV off on average (36% of their size), mostly too low. That missed our marks, but beat predicting no change between like cases. HSE06's isotropic hyperfine couplings were a median of 22% from 9 measured ones. That missed our marks, but beat predicting no change between like cases."], "members": [{"member": "at a depth of 3.0 Å (O98, which was bonded to two Hf and two Zr)", "note": "In HSE06's charge +4 the passivant has left the vacancy's neighbours, and bonds only to O199 and O83. That charge's energies and levels are those of the open vacancy with the passivant beside it. In HSE06's charge +3 the passivant has left the vacancy's neighbours, and bonds only to O199 and O83. That charge's energies and levels are those of the open vacancy with the passivant beside it. Bare: In r²SCAN charge +2 lies 1.63 eV lower, by its relaxation alone, once the defect has moved to a site nearby, which isn't counted here. With the passivant: In r²SCAN charge +4 lies 1.75 eV lower, by its relaxation alone, once the defect has moved to a site nearby, which isn't counted here.", "HSE06": 5.12, "HISS": 5.79, "TASK": 4.8, "r²SCAN": 4.31}, {"member": "at a depth of 5.9 Å (O57, which was bonded to two Zr and one Hf)", "note": "In HSE06's charge +4 the passivant has left the vacancy's neighbours, and bonds only to O81 and O93. That charge's energies and levels are those of the open vacancy with the passivant beside it. In HSE06's charge +3 the passivant has left the vacancy's neighbours, and bonds only to O81 and O93. That charge's energies and levels are those of the open vacancy with the passivant beside it.", "HSE06": 4.91, "HISS": 5.64, "TASK": 4.48, "r²SCAN": 4.07}], "agreement": {"margin": 0.05, "HISS against HSE06": {"on_each_member's_sign": {"agree": 2, "disagree": 0}, "on_each_pair's_order": {"agree": 1, "disagree": 0}, "mean_difference": 0.7, "mean_absolute_difference_as_percent_of_the_mean_size": 14.0, "mean_absolute_difference_in_changes_between_members_as_percent_of_their_mean_size": 28.6}, "TASK against HSE06": {"on_each_member's_sign": {"agree": 2, "disagree": 0}, "on_each_pair's_order": {"agree": 1, "disagree": 0}, "mean_difference": -0.375, "mean_absolute_difference_as_percent_of_the_mean_size": 7.5, "mean_absolute_difference_in_changes_between_members_as_percent_of_their_mean_size": 52.4}, "r²SCAN against HSE06": {"on_each_member's_sign": {"agree": 2, "disagree": 0}, "on_each_pair's_order": {"agree": 1, "disagree": 0}, "mean_difference": -0.825, "mean_absolute_difference_as_percent_of_the_mean_size": 16.5, "mean_absolute_difference_in_changes_between_members_as_percent_of_their_mean_size": 14.3}}}, {"quantity": "the level −1/−2 with the passivant, in eV over the valence edge of orthorhombic Hf₀.₅Zr₀.₅O₂", "methods_and_checks": ["Plane-wave PAW DFT, with waves that fade out about a cutoff of 510 eV and end at 561, the one k-point (¼, ¼, ¼) and 0.01 eV of Gaussian smearing. The meta-GGA r²SCAN and the screened hybrid HSE06 each relaxed all the atoms, at a fixed lattice. The learned potential PET-MAD proposed the forms. Each defect is in its lowest held charge, and a group such as OH is whole unless a note says otherwise. A layer's band edges are calculated apart, in the same functional on a k-mesh, and lined up by the potential at its inner atoms. They are the bulk material's, and lack a thin layer's confinement, though a monolayer's are those of the lone sheet. A crystal's have r²SCAN's shift from spin–orbit coupling, which nothing else has, and a glass's lie in the tails of its bands. Against 10 measured activation energies of H₂'s reaction with dangling bonds and of the H's loss, with zero-point terms, HSE06 was 0.35 eV off on average (16% of their size). That missed our marks, but beat predicting no change between like cases. The others' mean misses were: HISS 0.36 eV (17%), r²SCAN 0.39 eV (18%). At the Si and Ge of a channel, its barriers counted from H₂ in the gas were on average 0.33 eV too low (21%), and its energies to free an H atom 0.48 eV too high (18%). Some of the measured barriers count from H₂ dissolved in the oxide, which could move that first error by 0.1 eV (6%) either way. Those are all in Si, SiGe, SiC or SiO₂, and no other material's, passivant's or step's energy was checked. r²SCAN's anharmonic X–H stretches were on average 2.6% from 12 measured ones, some of them on free surfaces. That failed our check, as it did no better between like cases than predicting no change. Against 10 measured levels of dangling bonds at Si and SiC under SiO₂, HSE06 was 0.58 eV off on average (28% of the gap). That failed our check, as it did no better between like cases than predicting no change. On Si its +1/0 levels were on average 0.31 eV too low (28%), and its 0/−1 levels 0.13 eV too high (12%). On SiC those of a C adatom over a second-layer C, which may not be the measured centre, were 2.01 eV too high (62%). Against 46 measured levels of main-group defects in bulk crystals, placed in the middle of such stacks' channels, HSE06 gave a value for 43, and was 0.13 eV off on average (7% of the gap). That missed our marks, but beat predicting no change between like cases. Against 24 measured levels of transition metals placed likewise, HSE06 was 0.18 eV off on average (13% of the gap). That passed our check. Against 9 measured levels in insulators, which are less surely assigned, HSE06 gave a value for 7, and was 0.54 eV off on average (8% of the insulator's calculated gap), mostly too low. That missed our marks, but beat predicting no change between like cases. Against 36 measured valence offsets at insulators, HSE06 was 0.73 eV off on average (36% of their size), mostly too low. That missed our marks, but beat predicting no change between like cases. HSE06's isotropic hyperfine couplings were a median of 22% from 9 measured ones. That missed our marks, but beat predicting no change between like cases."], "members": [{"member": "at a depth of 3.0 Å (O98, which was bonded to two Hf and two Zr)", "note": "In HSE06's charge +4 the passivant has left the vacancy's neighbours, and bonds only to O199 and O83. That charge's energies and levels are those of the open vacancy with the passivant beside it. In HSE06's charge +3 the passivant has left the vacancy's neighbours, and bonds only to O199 and O83. That charge's energies and levels are those of the open vacancy with the passivant beside it. Bare: In r²SCAN charge +2 lies 1.63 eV lower, by its relaxation alone, once the defect has moved to a site nearby, which isn't counted here. With the passivant: In r²SCAN charge +4 lies 1.75 eV lower, by its relaxation alone, once the defect has moved to a site nearby, which isn't counted here.", "HSE06": 5.26, "HISS": 6.17, "TASK": 4.81, "r²SCAN": 4.49}, {"member": "at a depth of 5.9 Å (O57, which was bonded to two Zr and one Hf)", "note": "In HSE06's charge +4 the passivant has left the vacancy's neighbours, and bonds only to O81 and O93. That charge's energies and levels are those of the open vacancy with the passivant beside it. In HSE06's charge +3 the passivant has left the vacancy's neighbours, and bonds only to O81 and O93. That charge's energies and levels are those of the open vacancy with the passivant beside it.", "HSE06": 5.32, "HISS": 6.1, "TASK": 5.01, "r²SCAN": 4.49}], "agreement": {"margin": 0.05, "HISS against HSE06": {"on_each_member's_sign": {"agree": 2, "disagree": 0}, "on_each_pair's_order": {"agree": 0, "disagree": 1}, "mean_difference": 0.845, "mean_absolute_difference_as_percent_of_the_mean_size": 16.0, "mean_absolute_difference_in_changes_between_members_as_percent_of_their_mean_size": 216.7}, "TASK against HSE06": {"on_each_member's_sign": {"agree": 2, "disagree": 0}, "on_each_pair's_order": {"agree": 1, "disagree": 0}, "mean_difference": -0.38, "mean_absolute_difference_as_percent_of_the_mean_size": 7.2, "mean_absolute_difference_in_changes_between_members_as_percent_of_their_mean_size": 233.3}, "r²SCAN against HSE06": {"on_each_member's_sign": {"agree": 2, "disagree": 0}, "on_each_pair's_order": {"agree": 0, "disagree": 0, "too_close_to_tell": 1}, "mean_difference": -0.8, "mean_absolute_difference_as_percent_of_the_mean_size": 15.1, "mean_absolute_difference_in_changes_between_members_as_percent_of_their_mean_size": 100.0}}}]}